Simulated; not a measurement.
{"formula": "Tl4Y3PuSe8", "space_group": "R-3m", "property": "orbital make-up of the electronic states", "method": {"name": "r²SCAN+rVV10, with Löwdin's projections of the states", "program": "our DFT code", "known_error": "In our tests on 61 crystals, our DFT code and VASP agreed within 0.05 eV on a centre and 1 point on a share nine times in ten, but another choice of orbitals often changes a share by 10 to 60% of itself, and typically moves a centre by 0.1 eV, or by 0.3 for an early metal's d and 0.7 for a metal's p."}, "notes": ["Our DFT code projects the states on free atoms' orbitals, made orthogonal by Löwdin's method, and our own script averages over energy, so counts and shares are approximate.", "A shell's centre is the mean energy of the middle 80% of its filled states, over all its element's atoms, and its marks are the means around their 10% and 90% points. Its count includes its share of the bonds, so a formally empty shell has one too.", "Energies are from the valence-band top, and states are counted down to −12 eV, or −17 for Tl 6s, Tl 6p, Y 4d, Pu 6d and Se 4p. A shell may have gaps between its marks, so its centre is a mean and needn't be a level. Weight in a distant band can pull a mark far out, and the centre too.", "In reality the 5f states of Pu are much changed by spin–orbit coupling and by correlation, which are left out, so their figures are only a rough guide.", "The shares of the highest filled and the lowest empty state are means over any states that are degenerate with them. Those within 0.3 eV can differ, since a flatter band nearby can outweigh that state.", "The rest of the states lies in shells that aren't named, such as most elements' outer s, or in no orbital, as between the atoms. Most metals' empty p shells aren't projected on, so their neighbours' counts and shares take in part of that weight.", "The d shells of Y and Pu are wide enough to take in part of the neighbours' states, so their weight in the filled states can be too high.", "These states are calculated without spin–orbit coupling, which would split Se 4p and Tl 6p.", "The remaining notes are on the crystal's structure and ground state.", "A partly filled 5f shell has several states in r²SCAN, and a calculation can end in one that is up to 0.1 eV per atom above the lowest, with another gap and another ranking of the magnetic orders.", "r²SCAN puts the filled 5f levels of plutonium too high and the empty ones too low, so the real gap may be much wider than r²SCAN's.", "With spin–orbit coupling a gap in r²SCAN+rVV10 is usually too narrow, so it needn't be nearer the real one than the gap without.", "r²SCAN+rVV10 can choose the wrong magnetic order, or give one to a crystal that really has none."], "caution": "The crystal's structure or ground state is in some doubt; see the notes after the results.", "values": {"filled_shells": {"Tl 6s": {"electrons_per_atom": 1.9, "centre_eV": -4.8, "lower_mark_eV": -6.2, "upper_mark_eV": -1.4}, "Tl 6p": {"electrons_per_atom": 0.9, "centre_eV": null, "lower_mark_eV": null, "upper_mark_eV": -2.0}, "Y 4d": {"electrons_per_atom": 1.7, "centre_eV": null, "lower_mark_eV": null, "upper_mark_eV": -1.6}, "Pu 6d": {"electrons_per_atom": 2.1, "centre_eV": null, "lower_mark_eV": null, "upper_mark_eV": -1.8}, "Pu 5f": {"electrons_per_atom": 5.3, "centre_eV": -0.58, "lower_mark_eV": -1.9, "upper_mark_eV": 0.0}, "Se 4p": {"electrons_per_atom": 4.6, "centre_eV": -2.53, "lower_mark_eV": -4.2, "upper_mark_eV": -1.4}}, "shares_within_0.3_eV_of_the_valence_band_top_percent": {"Pu 5f": 87, "Se 4p": 9, "Y 4d": 2, "Tl 6s": 1, "the rest": 1}, "shares_within_0.3_eV_of_the_conduction_band_bottom_percent": {"Pu 5f": 84, "Se 4p": 8, "Y 4d": 3, "Tl 6p": 2, "the rest": 1}, "shares_of_the_highest_filled_state_percent": {"Pu 5f": 57, "Se 4p": 32, "Tl 6s": 9, "the rest": 1}, "shares_of_the_lowest_empty_state_percent": {"Pu 5f": 89, "Y 4d": 6, "Se 4p": 3, "Tl 6p": 1, "the rest": 1}}, "structure": {"cell": {"a": 8.341, "c": 23.008}, "sites": [["Tl", "3a", 0, 0, 0], ["Tl", "9e", 0.5, 0, 0], ["Y", "9d", 0.5, 0, 0.5], ["Pu", "3b", 0, 0, 0.5], ["Se", "6c", 0, 0, 0.2354], ["Se", "18h", 0.1643, 0.8357, 0.0976]], "relaxed_in": "r²SCAN+rVV10", "starting_structure": "a calculated one from the Alexandria database"}, "ground_state": {"method": "r²SCAN+rVV10", "program": "our DFT code", "energy_above_hull_meV_per_atom": 0, "magnetic_order": "antiferromagnetic"}, "notes_on_the_results": {"notes": ["Part of Tl 6p lies far down, among the s bands, which pull its lower mark down to −12.7 eV, and can pull its centre too, which comes out at −4.68 eV, so neither is given as a value.", "Part of Y 4d lies far down, among the s bands, which pull its lower mark down to −11.3 eV, and can pull its centre too, which comes out at −3.41 eV, so neither is given as a value.", "Part of Pu 6d lies far down, among the s bands, which pull its lower mark down to −12.8 eV, and can pull its centre too, which comes out at −4.63 eV, so neither is given as a value.", "The remaining notes are on the crystal's structure and ground state.", "The ground state's moments on plutonium are the spins alone, without the orbital moments that spin–orbit coupling brings. The real moments on plutonium, and their order, may be quite different, or they may vanish.", "The ground state's band edges weren't searched for again with spin–orbit coupling, so its gap with that may be too wide."]}, "run_times": {"this_property": ["Our DFT code, r²SCAN+rVV10 single point with density of states (32 atoms, 48 k-points, 256-point k-mesh for the density of states, spin-polarised): 11 min on 16 vCPUs (Intel Xeon)."]}}